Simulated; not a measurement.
{"fragment": "OOH", "formula": "HO2", "covered_by": "acac*, 5 in the cell, or 3.1 a nm²", "abbreviations": {"acac": "acetylacetonate, C5H7O2"}, "face": "Ir(111)", "about": "Part of a network of reactions for the thermal atomic layer deposition of Ir on itself. The slab was cut from the crystal at rev-vdW-DF2's lattice (a = 3.859 Å), and is 11.1 Å thick, with its lowest 67% of atoms held. In rev-vdW-DF2's tests of this slab with Cl, CO and an adatom, a finer k-mesh than the energies' moved an energy of adsorption by up to 0.02 eV (1.0%), a wider cell (where the site was the same) by 0.05 eV (2.3%), and more held layers by 0.06 eV (2.9%), where the percentages are of those energies' mean size.", "method": "Plane-wave PAW DFT in our DFT code. rev-vdW-DF2 made the structures and vibrations, from starts that learned potentials proposed, and r²SCAN+rVV10, optB88-vdW and RPBE are single points on those structures. optB88-vdW is close kin to rev-vdW-DF2, so their agreement shows little. RPBE has no dispersion, so it binds large fragments too weakly, to the slab and to each other. A star marks what is adsorbed. Energies are electronic, with no zero-point energy unless they say so. PET-MAD ran with D3 dispersion. The slab is Ir150, with its lowest 100 atoms held, in a cell of 1.61 nm² by 30 Å, with a dipole correction. Its k-mesh is 2×2 shifted for structures and 3×3 shifted for energies, which are extrapolated from a Gaussian smearing of 0.2 eV. Each energy had a search for lower electronic states. rev-vdW-DF2's also tested for a magnet, and the other methods have spin only where it found one. In a bond or a structure the slab's atoms are marked (s) and the layer's (l), and z is from the slab's highest atom under the layer alone. Atoms count as bonded within 1.22 times the sum of their covalent radii plus 0.1 Å, and hollows of different stacking aren't told apart. Wavenumbers are with the slab held still, so by the reduced mass the stretch of a bond to one of its atoms is too low, by up to about half where that atom is much the lighter. The layer is held still too, so the stretch of a heavy atom's bond to one of its light atoms can be several times too low. The layer's copies are spectators, and whatever the equation names is added to them. Every structure has that same count, which stay whole on the slab but are arranged anew, and its energy is taken against the layer alone, as its own search arranged it, which needn't be the lowest way. What is added can squeeze the spectators into the rest of a small cell, which can cost more than on a wide face at this coverage. Only a metal atom that is added, bare or in a complex, may bond to spectators, and not if one of its ligands is their like. Any other bond to one counts as another species, and so as another step. Whether such a layer would form, or last at a process's temperature, isn't tested here.", "the_layer_alone_in_rev-vdW-DF2": {"copies_by_their_bonds": {"C to 1 Ir; O to 1 Ir (×2)": 3, "C to 1 Ir (×2); O to 1 Ir (×2)": 2}}, "known_errors": ["Against 9 binding energies of H, O and small molecules on Ru, Rh and Ir, derived from measurements, the mean absolute error was 0.33 eV (29% of the mean size) in rev-vdW-DF2, 0.49 (43%) in r²SCAN+rVV10, 0.33 (29%) in optB88-vdW and 0.29 (25%) in RPBE. In rev-vdW-DF2, all of them were too strong. RPBE's error is mostly that of NH₃ and two alkanes, which it binds too weakly or not at all. In rev-vdW-DF2, 7 differences between them of over 0.2 eV (0.61 on average) were 25% off, and 100% had the right sign. So rev-vdW-DF2 missed our pass mark (0.2 eV and 25%, with differences under 50% off and 85% right in sign). Trends between faces are barely tested. No measured case had a halogen, a precursor or a large ligand, or was on Mo or a compound.", "That check is of clean faces. Among spectators only two values were checked, water's binding among O on Ru and CO's barrier to burning among O on Rh (with 0.44 of a layer, against the measured 0.5), and the mean absolute error was 0.18 eV (20% of the mean size) in rev-vdW-DF2, 0.33 (37%) in r²SCAN+rVV10, 0.18 (21%) in optB88-vdW and 0.27 (30%) in RPBE. These are too few for a pass.", "A lower arrangement may exist. A fragment that is no step's reactant has seldom had such a start.", "Of 161 random states and tops on covered faces, a search twice as long from another seed found one lower by over 0.1 eV for 29 (18%), by 1.12 eV at most, and only a higher one for 25. It found one for 1 of the 2 that had none.", "In 14 random cases with no spin in the narrower cells, VASP's r²SCAN+rVV10 gave the saddles' heights over their two ends within 0.008 eV of this program's on average (1.0% of their mean size), and 0.04 eV at worst."], "search": "The learned potential PET-MAD relaxed 73 starts, and then 32 changes to the lowest. Some were set aside, as it bonded to a spectator (19 starts); it broke up (11 starts); a spectator broke up (5 starts); two spectators came within bonding distance (2 starts). Another learned potential relaxed the lowest again. DFT relaxed 4 of the proposed structures.", "reaction": "2 H2O(g) → OOH* + 1.5 H2(g)", "its_energy_eV": {"covered": {"rev-vdW-DF2": 3.55, "r²SCAN+rVV10": 3.62, "optB88-vdW": 3.36, "RPBE": 4.41, "range": "1.05 eV, 28% of their mean size (0.26 eV without RPBE)", "signs": "agree"}, "clean": {"rev-vdW-DF2": 3.24, "r²SCAN+rVV10": 3.35, "optB88-vdW": 3.14, "RPBE": 3.8}}, "rise_from_the_clean_face_eV": {"rev-vdW-DF2": 0.31, "r²SCAN+rVV10": 0.27, "optB88-vdW": 0.23, "RPBE": 0.61, "range": "0.38 eV, 107% of their mean size (0.08 eV without RPBE)", "signs": "agree"}, "in_rev-vdW-DF2": {"bonded": "O to 1 Ir", "bonded_on_the_clean_face": "O to 1 Ir", "bonds_to_the_slab_Å": {"O1–Ir(s)": [2.02]}, "own_bonds_Å": {"O1–O2": 1.51, "O2–H3": 0.99}, "bader_charge_e": -0.54, "bader_charges_e": {"O1": -0.47, "O2": -0.65, "H3": 0.57}, "work_function_eV": {"the_layer_alone": 3.3, "with_it": 3.3}, "wavenumbers_cm-1": "148 160 197 244 435 568 725 1332 3222", "to_the_nearest_spectators_Å": ["H3–O(l) 1.75", "H3–H(l) 1.84", "O2–H(l) 2.44"], "structure_Å": "O1 0.00 0.00 1.73; O2 -0.71 -0.43 2.99; H3 -1.28 -1.17 2.64; Ir(s) -0.77 -0.38 -0.09; O(l) -2.38 -2.41 2.08; H(l) -0.27 -2.69 2.40; H(l) 1.00 1.19 3.63"}, "notes": ["Some of the clean face's values are from a cell of another width."], "doubts": ["Some of these results are doubtful; see the notes after them."], "notes_on_the_results": {"doubts": ["In rev-vdW-DF2 2 of 4 starts of OOH* didn't stay as they were. The lowest of those became OH* + O*, 1.61 eV below the given state, which may be short-lived.", "In rev-vdW-DF2 4 of 6 starts of OOH* on the clean face didn't stay as they were. The lowest of those became OH* + O*, 2.50 eV below the given state, which may be short-lived."]}, "run_times": ["a search for a fragment's layers with the learned potential PET-MAD (276 atoms): 7,503 s on 16 vCPUs (AMD EPYC).", "anneals by molecular dynamics, and relaxations with a learned potential, and not DFT (220 atoms): 168 s on one shared H100.", "relaxations with a learned potential, and not DFT, 2 runs (220 to 223 atoms): 2 to 5 s each on one shared H100.", "rev-vdW-DF2 relaxation of a slab in our DFT code, 9 runs (220 to 223 atoms): 433 to 1,978 s each on 16 vCPUs (AMD EPYC, Intel Xeon).", "a run of our DFT code that needed more memory (220 atoms): 724 s on 32 vCPUs (AMD EPYC).", "rev-vdW-DF2 single point on a slab in our DFT code, with a search for lower electronic states (220 atoms): 925 s on 60 vCPUs (Intel Xeon).", "a search for a fragment's poses with the learned potential PET-MAD (153 atoms): 370 s on 16 vCPUs (AMD EPYC).", "a search for a fragment's poses among spectators with the learned potential PET-MAD (223 atoms): 1,805 s on 16 vCPUs (AMD EPYC).", "rev-vdW-DF2 single point on a slab in our DFT code, with a search for lower electronic states, 3 runs (220 to 223 atoms): 845 to 3,268 s each on 32 vCPUs (AMD EPYC, Intel Xeon).", "r²SCAN+rVV10 single point on a slab in our DFT code, with a search for lower electronic states, 3 runs (220 to 223 atoms): 399 to 549 s each on 32 vCPUs (AMD EPYC).", "optB88-vdW single point on a slab in our DFT code, with a search for lower electronic states, 3 runs (220 to 223 atoms): 144 to 193 s each on 32 vCPUs (AMD EPYC, Intel Xeon).", "RPBE single point on a slab in our DFT code, with a search for lower electronic states, 3 runs (220 to 223 atoms): 125 to 155 s each on 32 vCPUs (AMD EPYC).", "rev-vdW-DF2 single point on a slab in our DFT code, with a search for lower electronic states, 2 runs (220 atoms): 166 to 176 s each on 16 vCPUs (AMD EPYC, Intel Xeon).", "rev-vdW-DF2 force constants of an adsorbate by finite differences in our DFT code (223 atoms): 3,968 s on 16 vCPUs (Intel Xeon)."]}